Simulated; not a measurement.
{"formula": "Co2Sn3Se3", "space_group": "R-3", "property": "spin–orbit splittings at the band edges", "method": {"name": "r²SCAN with spin–orbit coupling", "program": "dft", "known_error": "In our tests on 11 semiconductors with no atom heavier than tellurium, r²SCAN's split-off energies were typically 5% under the measured ones (in Carrier and Wei, arXiv:cond-mat/0403409), while its gaps are usually too narrow, and its spin splittings have had only one test against measurement (Sakano et al., arXiv:1205.3005)."}, "notes": ["The bands, and so the gap, were made self-consistent with spin–orbit coupling, with no atom moved.", "The crystal has an inversion, which with time reversal keeps every level twofold, so no band's spins are split.", "Coordinates of k are in the reciprocal axes of the conventional cell."], "structure": {"cell": {"a": 12.355, "c": 15.078}, "sites": [["Co", "6c", 0, 0, 0.243], ["Co", "18f", 0.0005, 0.4973, 0.7583], ["Sn", "18f", 0.0044, 0.838, 0.3396], ["Sn", "18f", 0.057, 0.2705, 0.9429], ["Se", "18f", 0.0116, 0.8372, 0.834], ["Se", "18f", 0.0553, 0.4496, 0.1043]], "relaxed_in": "r²SCAN", "starting_structure": "a calculated one from the Materials Project"}, "values": {"r²SCAN_gap_without_the_coupling_eV": 0.65, "r²SCAN_gap_with_the_coupling_eV": 0.65, "valence_top_at": "Γ", "conduction_bottom_at": "near k = (0.15, −0.02, 0.04)", "valence_spin_splitting_meV": 0, "valence_spin_splitting_coefficient_α_eV_Å": 0, "conduction_spin_splitting_meV": 0, "conduction_spin_splitting_coefficient_α_eV_Å": 0}, "ground_state": {"method": "r²SCAN", "program": "dft", "energy_above_hull_meV_per_atom": 0, "magnetic_order": "none"}, "notes_on_the_results": {"notes": ["Without the coupling, neither edge is a threefold level that lies clear of the other bands, so no split-off energy is given.", "The remaining notes are on the crystal's structure and ground state.", "At its size, the gap in r²SCAN is typically 20 to 40% too narrow, by our tests, and can be under half the real one."]}, "run_times": {"this_property": ["r²SCAN+SOC single point with band energies (32 atoms, 3×3×3 k-mesh, with a search for the band edges over many further k-points): 66 s on 16 vCPUs (AMD EPYC)."]}}